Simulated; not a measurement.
{"formula": "C8H10CoN4O6S2", "space_group": "P-1", "property": "phonon spectrum", "method": {"name": "harmonic phonons by finite displacements in r²SCAN+rVV10", "program": "The DFT code for the forces and phonopy 4.13 for the interpolation, with our own scripts for the force constants and sums", "known_error": "In our tests of r²SCAN on magnetic insulators, mostly with a U, the highest optical frequency at Γ, without any longitudinal shift, was typically 1% from the measured one and at worst 35% (17 crystals), and the entropy, which lacks the spins' part, up to 22% too low (4)."}, "notes": ["The force constants are from frozen waves at 8 distinct wavevectors, on a superlattice that is at least 13 Å across.", "The LO–TO splitting is from Born charges and ε∞ found by perturbation theory with PBEsol+U, on the crystal as relaxed in PBEsol+U, with a U of 3.32 eV on Co, so the longitudinal modes and the highest frequency are less sure than the rest.", "The optical frequencies at Γ are without the shift of the longitudinal modes.", "The sums over the modes are given whether or not the crystal survives to each temperature, and leave out anharmonicity, thermal expansion and the spins' part.", "An instability between the calculated wavevectors could be missed, as could a weak one to a uniform strain.", "The Debye temperature is that of a Debye spectrum with the same mean frequency, and can lie far from the usual one, which rests on the sound waves.", "The dispersion's lines are in the reciprocal axes of the conventional cell, and run from Γ up to the wave that doubles the primitive cell. A point with * is interpolated, which is least sure for the lowest branches, and can make a real mode imaginary. At ζ = 0 the longitudinal modes have their shift for that direction. Only the lowest and the highest modes are listed, and … stands for the rest.", "Wavevectors q are in the reciprocal axes of the conventional cell.", "The remaining notes are on the crystal's structure and ground state.", "Without a U, the gap in r²SCAN+rVV10 of a compound with moments on an open d shell can be several times too narrow.", "r²SCAN+rVV10 can choose the wrong magnetic order, or give one to a crystal that really has none."], "caution": "The crystal's structure or ground state is in some doubt; see the notes after the results.", "values": {"has_imaginary_modes": false, "highest_frequency_cm-1": 3524, "optical_frequencies_at_gamma_cm-1": [96, 100, 111, 120, 126, 130, 135, 143, 145, 151, 160, 162, 175, 189, 204, 204, 228, 243, 244, 255, 262, 274, 310, 321, 399, 425, 438, 460, 474, 503, 519, 548, 588, 607, 620, 626, 627, 630, 640, 645, 704, 728, 731, 737, 741, 789, 791, 819, 825, 825, 878, 911, 916, 951, 964, 966, 1016, 1016, 1027, 1035, 1215, 1225, 1266, 1266, 1310, 1311, 1388, 1414, 1439, 1446, 1506, 1509, 1578, 1582, 1615, 1635, 1637, 1647, 1672, 1705, 2966, 3002, 3126, 3137, 3217, 3227, 3231, 3235, 3478, 3494], "highest_longitudinal_frequency_at_gamma_cm-1": 3524, "frequencies_at_zone_boundary_cm-1": {"q = (1/2, 1/2, 0)": [36, 53, 54, 84, 92, 114, 118, 125, 131, 136, 137, 149, 150, 172, 179, 186, 188, 193, 208, 231, 236, 242, 250, 255, 270, 320, 330, 378, 428, 448, 461, 472, 503, 523, 549, 587, 608, 620, 626, 628, 629, 637, 650, 713, 725, 732, 734, 742, 796, 796, 823, 823, 828, 891, 900, 904, 963, 964, 966, 1016, 1020, 1032, 1034, 1214, 1228, 1265, 1271, 1310, 1319, 1391, 1411, 1443, 1446, 1501, 1518, 1578, 1579, 1620, 1638, 1660, 1667, 1680, 1704, 2967, 3017, 3130, 3150, 3221, 3229, 3230, 3242, 3482, 3499], "q = (1/2, 0, 0)": [54, 67, 76, 78, 85, 102, 112, 123, 128, 132, 133, 153, 159, 167, 171, 184, 195, 195, 200, 236, 237, 243, 257, 265, 267, 316, 327, 396, 422, 432, 462, 480, 489, 540, 545, 594, 600, 620, 624, 630, 634, 637, 641, 717, 723, 734, 735, 744, 784, 802, 809, 828, 830, 884, 902, 918, 960, 963, 968, 1015, 1017, 1030, 1031, 1215, 1226, 1267, 1268, 1313, 1316, 1392, 1408, 1436, 1456, 1505, 1511, 1569, 1589, 1616, 1649, 1650, 1662, 1666, 1703, 2966, 3015, 3128, 3150, 3216, 3228, 3230, 3238, 3477, 3509], "q = (0, 0, 1/2)": [55, 56, 66, 74, 88, 111, 114, 126, 129, 146, 150, 154, 156, 160, 163, 180, 198, 200, 214, 234, 239, 244, 251, 253, 269, 302, 330, 396, 424, 432, 459, 479, 507, 523, 545, 583, 616, 620, 622, 624, 632, 640, 644, 714, 720, 732, 736, 744, 791, 793, 820, 824, 828, 879, 910, 916, 951, 966, 966, 1015, 1016, 1029, 1036, 1228, 1236, 1266, 1267, 1310, 1312, 1387, 1428, 1442, 1447, 1507, 1511, 1583, 1584, 1619, 1630, 1641, 1668, 1672, 1705, 2967, 3001, 3126, 3145, 3222, 3227, 3232, 3240, 3479, 3508], "q = (0, 1/2, 1/2)": [56, 67, 73, 86, 102, 104, 115, 125, 125, 134, 140, 144, 153, 160, 174, 175, 189, 201, 208, 233, 241, 252, 254, 255, 265, 321, 334, 383, 421, 434, 456, 481, 491, 538, 541, 591, 610, 620, 622, 626, 630, 637, 643, 718, 719, 734, 735, 748, 786, 810, 811, 824, 828, 886, 894, 929, 951, 962, 970, 1013, 1016, 1032, 1033, 1225, 1230, 1266, 1271, 1310, 1318, 1396, 1412, 1441, 1448, 1509, 1511, 1576, 1590, 1629, 1633, 1639, 1670, 1673, 1703, 2968, 3010, 3125, 3143, 3220, 3228, 3231, 3242, 3477, 3501], "q = (1/2, 0, 1/2)": [59, 67, 73, 101, 101, 106, 108, 124, 126, 137, 144, 153, 154, 158, 178, 181, 186, 198, 207, 237, 239, 246, 254, 260, 260, 318, 325, 395, 416, 433, 460, 482, 489, 537, 542, 587, 605, 619, 626, 629, 629, 640, 641, 715, 725, 732, 738, 747, 784, 802, 808, 824, 831, 885, 902, 916, 958, 963, 968, 1015, 1015, 1030, 1034, 1222, 1234, 1267, 1268, 1311, 1316, 1398, 1408, 1435, 1459, 1505, 1514, 1573, 1589, 1620, 1632, 1646, 1668, 1677, 1703, 2967, 3006, 3127, 3145, 3223, 3228, 3231, 3243, 3477, 3498], "q = (1/2, 1/2, 1/2)": [59, 65, 81, 82, 86, 102, 117, 120, 126, 137, 138, 141, 152, 161, 162, 182, 188, 205, 209, 229, 237, 248, 255, 257, 275, 320, 332, 387, 425, 429, 456, 479, 499, 524, 545, 582, 613, 618, 620, 631, 634, 635, 647, 708, 726, 731, 737, 744, 794, 796, 822, 824, 827, 892, 898, 904, 963, 965, 966, 1016, 1016, 1033, 1035, 1218, 1232, 1265, 1272, 1315, 1316, 1392, 1413, 1442, 1451, 1501, 1521, 1581, 1582, 1622, 1636, 1652, 1671, 1674, 1705, 2968, 3007, 3125, 3154, 3225, 3225, 3232, 3233, 3480, 3495], "q = (0, 1/2, 0)": [65, 71, 74, 86, 93, 102, 119, 119, 122, 143, 144, 147, 153, 154, 180, 181, 190, 197, 202, 230, 243, 252, 254, 256, 261, 318, 327, 381, 427, 442, 464, 480, 491, 538, 540, 605, 606, 621, 621, 628, 632, 636, 641, 708, 730, 731, 735, 746, 787, 806, 816, 825, 836, 885, 893, 931, 950, 963, 969, 1014, 1019, 1030, 1030, 1218, 1223, 1266, 1270, 1311, 1318, 1394, 1406, 1442, 1448, 1508, 1508, 1576, 1583, 1631, 1645, 1652, 1655, 1670, 1703, 2966, 3022, 3127, 3137, 3217, 3229, 3231, 3258, 3479, 3493]}, "dispersion_cm-1": {"(ζ, 0, 0)": {"ζ = 0": [0, 0, 0, 96, 105, 114, 120, 126, 130, 137, 143, 145, 151, 161, 162, 175, 193, "…", 3227, 3231, 3236, 3478, 3514], "ζ = 1/4*": [35, 45, 56, 88, 100, 108, 113, 119, 127, 133, 145, 151, 156, 161, 170, "…", 3228, 3230, 3237, 3478, 3511], "ζ = 1/2": [54, 67, 76, 78, 85, 102, 112, 123, 128, 132, 133, 153, 159, 167, 171, "…", 3228, 3230, 3238, 3477, 3509]}, "(0, ζ, 0)": {"ζ = 0": [0, 0, 0, 96, 101, 113, 120, 129, 130, 139, 143, 147, 151, 160, 162, 175, 192, "…", 3229, 3231, 3262, 3478, 3495], "ζ = 1/4*": [37, 42, 60, 92, 99, 112, 114, 120, 130, 138, 141, 151, 154, 159, 171, "…", 3229, 3231, 3260, 3479, 3494], "ζ = 1/2": [65, 71, 74, 86, 93, 101, 119, 119, 122, 143, 144, 147, 153, 154, 180, "…", 3229, 3231, 3258, 3479, 3493]}, "(0, 0, ζ)": {"ζ = 0": [0, 0, 0, 96, 104, 112, 120, 127, 130, 135, 143, 147, 151, 160, 162, 175, 189, "…", 3227, 3231, 3243, 3478, 3512], "ζ = 1/4*": [29, 38, 62, 81, 101, 109, 112, 118, 133, 140, 144, 149, 158, 160, 169, "…", 3227, 3231, 3241, 3479, 3510], "ζ = 1/2": [55, 55, 66, 73, 88, 111, 114, 126, 129, 146, 150, 154, 156, 159, 163, "…", 3227, 3232, 3240, 3479, 3508]}}, "density_of_states": {"bin_width_cm-1": 200, "percent_of_modes": [19, 11, 9, 15, 10, 4, 8, 8, 6, 0, 0, 0, 0, 0, 1, 3, 4, 2]}, "mean_frequency_cm-1": 993, "mean_frequency_by_element_cm-1": {"Co": 166, "C": 915, "O": 469, "N": 770, "H": 1688, "S": 266}, "debye_temperature_of_the_mean_frequency_K": 1906, "widest_gap_cm-1": 1259, "branch_groups": [{"branches": 19, "range_cm-1": [0, 214], "kinetic_energy_percent": {"O": 34, "S": 19, "C": 17, "N": 14, "Co": 13}}, {"branches": 6, "range_cm-1": [225, 279], "kinetic_energy_percent": {"O": 41, "N": 25, "C": 21}}, {"branches": 2, "range_cm-1": [302, 334], "kinetic_energy_percent": {"O": 41, "S": 29, "N": 14, "C": 11}}, {"branches": 1, "range_cm-1": [378, 399], "kinetic_energy_percent": {"O": 80}}, {"branches": 2, "range_cm-1": [416, 448], "kinetic_energy_percent": {"O": 60, "S": 27}}, {"branches": 1, "range_cm-1": [456, 464], "kinetic_energy_percent": {"O": 38, "S": 22, "C": 16, "Co": 14}}, {"branches": 4, "range_cm-1": [472, 562], "kinetic_energy_percent": {"O": 31, "C": 27, "N": 23}}, {"branches": 8, "range_cm-1": [582, 650], "kinetic_energy_percent": {"C": 38, "H": 27, "O": 24}}, {"branches": 5, "range_cm-1": [704, 748], "kinetic_energy_percent": {"C": 53, "H": 34}}, {"branches": 5, "range_cm-1": [784, 840], "kinetic_energy_percent": {"H": 77, "C": 18}}, {"branches": 3, "range_cm-1": [878, 931], "kinetic_energy_percent": {"H": 91}}, {"branches": 3, "range_cm-1": [950, 970], "kinetic_energy_percent": {"H": 35, "C": 32, "N": 25}}, {"branches": 4, "range_cm-1": [1013, 1036], "kinetic_energy_percent": {"N": 49, "H": 21, "C": 21}}, {"branches": 2, "range_cm-1": [1214, 1239], "kinetic_energy_percent": {"C": 45, "H": 33, "N": 20}}, {"branches": 2, "range_cm-1": [1264, 1272], "kinetic_energy_percent": {"H": 46, "C": 36, "N": 13}}, {"branches": 2, "range_cm-1": [1309, 1327], "kinetic_energy_percent": {"C": 61, "O": 24}}, {"branches": 4, "range_cm-1": [1386, 1459], "kinetic_energy_percent": {"C": 64, "H": 15, "N": 13}}, {"branches": 2, "range_cm-1": [1501, 1521], "kinetic_energy_percent": {"C": 46, "H": 43, "N": 11}}, {"branches": 2, "range_cm-1": [1569, 1591], "kinetic_energy_percent": {"C": 62, "O": 14, "H": 13, "N": 11}}, {"branches": 6, "range_cm-1": [1614, 1706], "kinetic_energy_percent": {"H": 57, "C": 30}}, {"branches": 1, "range_cm-1": [2965, 2968], "kinetic_energy_percent": {"H": 91}}, {"branches": 1, "range_cm-1": [3000, 3054], "kinetic_energy_percent": {"H": 92}}, {"branches": 1, "range_cm-1": [3124, 3130], "kinetic_energy_percent": {"H": 92}}, {"branches": 1, "range_cm-1": [3136, 3180], "kinetic_energy_percent": {"H": 92}}, {"branches": 4, "range_cm-1": [3216, 3268], "kinetic_energy_percent": {"H": 93}}, {"branches": 1, "range_cm-1": [3477, 3482], "kinetic_energy_percent": {"H": 94}}, {"branches": 1, "range_cm-1": [3493, 3524], "kinetic_energy_percent": {"H": 93}}], "zero_point_energy_meV_per_atom": 184.8, "vibrational_free_energy_meV_per_atom": {"50 K": 185, "100 K": 184, "200 K": 178, "298 K": 168, "600 K": 117, "1000 K": 8}, "vibrational_entropy_J_per_K_mol_atoms": {"50 K": 1.0, "100 K": 3.2, "200 K": 7.6, "298 K": 11.4, "600 K": 21.1, "1000 K": 30.6}, "isochoric_heat_capacity_J_per_K_mol_atoms": {"50 K": 2.0, "100 K": 4.6, "200 K": 8.2, "298 K": 11.0, "600 K": 16.8, "1000 K": 20.3}, "isochoric_specific_heat_at_298_K_J_per_g_K": 0.897, "mean_on_site_force_constant_N_per_m": {"Co": 144, "C": 800, "O": 451, "N": 806, "H": 238, "S": 219}, "rms_displacement_along_one_axis_at_298_K_Å": {"Co": 0.122, "C": 0.116, "O": 0.142, "N": 0.123, "H": 0.173, "S": 0.128}, "rms_displacement_along_one_axis_at_0_K_Å": {"Co": 0.05, "C": 0.058, "O": 0.07, "N": 0.062, "H": 0.131, "S": 0.058}, "rms_displacement_by_axis_at_298_K_Å": {"Co": {"a": 0.135, "b": 0.129, "c": 0.093}, "C": {"a": 0.118, "b": 0.112, "c": 0.094}, "O": {"a": 0.147, "b": 0.143, "c": 0.114}, "N": {"a": 0.121, "b": 0.117, "c": 0.097}, "H": {"a": 0.178, "b": 0.175, "c": 0.145}, "S": {"a": 0.125, "b": 0.137, "c": 0.094}}}, "structure": {"cell": {"a": 6.889, "b": 6.9, "c": 7.219, "alpha": 91.38, "beta": 103.83, "gamma": 114.4}, "sites": [["Co", "1a", 0, 0, 0], ["C", "2i", 0.1071, 0.7993, 0.6533], ["C", "2i", 0.1831, 0.6519, 0.7285], ["C", "2i", 0.2617, 0.8003, 0.3849], ["C", "2i", 0.3112, 0.591, 0.6391], ["O", "2i", -0.0005, 0.8788, 0.7242], ["O", "2i", 0.2424, 0.2843, 0.9875], ["O", "2i", 0.4009, 0.4678, 0.702], ["N", "2i", 0.1486, 0.8643, 0.4808], ["N", "2i", 0.346, 0.6689, 0.4693], ["H", "2i", 0.089, 0.9688, 0.4151], ["H", "2i", 0.1531, 0.5937, 0.861], ["H", "2i", 0.2966, 0.3362, 0.8747], ["H", "2i", 0.362, 0.3648, 0.1031], ["H", "2i", 0.4388, 0.6198, 0.4032], ["S", "2i", 0.2997, 0.8821, 0.1728]], "relaxed_in": "r²SCAN+rVV10", "starting_structure": "a measured one from the Crystallography Open Database"}, "ground_state": {"method": "r²SCAN+rVV10", "program": "dft", "energy_above_hull_meV_per_atom": 133, "magnetic_order": "ferromagnetic", "kind_of_order_is_decided_in_this_method": false}, "notes_on_the_results": {"notes": ["The zone's boundary is listed only where a wave doubles the cell. The softest mode there has 37% of its kinetic energy on O, 25% on Co, 15% on C, 10% on N and 10% on S. O moves furthest.", "The forces are those of its calculated ferromagnetic order at 0 K.", "The remaining notes are on the crystal's structure and ground state.", "The magnetic order is undecided, since the lowest states are too close to rank with confidence.", "The gap depends on the order: in r²SCAN+rVV10 and on the same k-points, another state, with opposed spins and no net moment, has a gap that is 0.06 eV wider."]}, "run_times": {"this_property": ["r²SCAN+rVV10 single point, 433 runs (spin-polarised): from 24 s (31 atoms, 96 k-points) to 3.6 min (62 atoms, 48 k-points) on 16 vCPUs, summing to 8.8 h.", "PBEsol+U single point, 2 runs (31 atoms, 36 k-points, spin-polarised): 11 s each on 16 vCPUs (AMD EPYC).", "PBEsol+U search for the lowest filling of the orbitals (31 atoms, 12 k-points, spin-polarised, light settings): 15 s on 4 vCPUs (AMD EPYC).", "PBEsol+U relaxation, 2 runs (31 atoms, spin-polarised): 23 s (36 k-points, 12 steps) and 33 s (150 k-points, 2 steps) on 16 vCPUs (AMD EPYC).", "PBEsol+U single point with band energies, 3 runs (31 atoms, 150 k-points, spin-polarised): from 21 s (bands at 15 k-points) to 30 s (bands at 46 k-points) on 16 vCPUs (AMD EPYC), summing to 80 s.", "PBEsol+U DFPT permittivity and Born charges with their ground state (31 atoms, 60 k-points, further k-points of its own for the field's response, spin-polarised): 4.4 min on 16 vCPUs (AMD EPYC).", "phonopy, phonon spectrum and thermal properties from given force constants (31 atoms): 24 s on 4 vCPUs (AMD EPYC).", "phonopy, phonon density of states from given force constants (31 atoms): 9 s on 4 vCPUs (AMD EPYC).", "phonopy, phonon dispersion from given force constants (31 atoms): 2 s on 4 vCPUs (AMD EPYC).", "Together these used 142 vCPU-hours."]}}